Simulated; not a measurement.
{"series": "Crystals in P-62m with 3 Hf, 3 Os and 1+2 X in the primitive cell: Hall coefficients", "what_changes": "the element X, and at times its site or the structure's type", "about": "These values are gathered from the members' own records, and the series may have further members that aren't given here. A pair of members is compared in the methods that have both. The methods disagree on it if two put it in opposite orders, each by more than any stated margin, and it's otherwise too close to tell if one is within that margin. Signs are counted likewise. A percentage is null where the mean size is within the margin. Agreement between methods doesn't show that they're right.", "quantities": [{"quantity": "the mean weak-field Hall coefficient at 295 K, for equal mean free paths, in 1e-10 m³/C", "methods_and_checks": ["Plane-wave PAW DFT, on perfect crystals at zero pressure, some of which may really be disordered, or stable only at another pressure or temperature. The main method is r²SCAN. Every method takes the main one's 0 K lattice. The transport is semiclassical, and the scattering isn't calculated: all states are assumed to have equal paths. The mean is a third of the Hall tensor's trace, and is negative for electrons. Our Hall coefficients missed their lab check, which was fixed beforehand for equal paths. In 15 nonmagnetic compounds at room temperature, two of them silicides and none an aluminide, the main method's differed from the measured ones by a median 59%, with one sign wrong, and 5 of 14 elements' signs were wrong too. For equal times the compounds' differed by 57%, with no sign wrong. With the phonons' own scattering they differed by 39%, with no sign wrong, in the 14 that gave a value. Most of the measurements are of films or were read off figures, and three doubtful ones were left out. Other studies of three of our worst misses, which we looked for only afterwards, differ from those used by up to tenfold and lie nearer to ours, so these figures may overstate our errors up to twofold."], "members": [{"member": "HfOsSi (P-62m)", "note": "In HSE06 the program warned of a possible lower state, with a gap or unpaired spins, though true metals can get that warning too. None was searched for. For a field along at least one axis, the Hall coefficient's sign depends on the scattering. In r²SCAN its ρλ differs 4.9-fold between directions, so a polycrystal's Hall coefficient can lie far from this mean.", "r²SCAN": -5.84, "PBEsol": -5.36, "LAK": -6.24, "HSE06": -8.09, "r²SCAN with spin–orbit coupling": -4.52}, {"member": "HfOsP (P-62m)", "note": "In HSE06 the program warned of a possible lower state, with a gap or unpaired spins, though true metals can get that warning too. None was searched for. For a field along at least one axis, the Hall coefficient's sign depends on the scattering. In r²SCAN its ρλ differs 3.8-fold between directions, so a polycrystal's Hall coefficient can lie far from this mean.", "r²SCAN": 5.99, "PBEsol": 5.46, "LAK": 6.05, "HSE06": 6.23, "r²SCAN with spin–orbit coupling": 2.95}, {"member": "HfOsGe (P-62m)", "note": "In HSE06 the program warned of a possible lower state, with a gap or unpaired spins, though true metals can get that warning too. None was searched for. For a field along at least one axis, the Hall coefficient's sign depends on the scattering. In r²SCAN its ρλ differs 5.3-fold between directions, so a polycrystal's Hall coefficient can lie far from this mean.", "r²SCAN": -7.84, "PBEsol": -8.08, "LAK": -8.07, "HSE06": -9.86, "r²SCAN with spin–orbit coupling": -5.85}], "agreement": {"margin": 0.05, "all methods": {"on_each_member's_sign": {"agree": 3, "disagree": 0}, "on_each_pair's_order": {"agree": 3, "disagree": 0}}, "PBEsol against r²SCAN": {"on_each_member's_sign": {"agree": 3, "disagree": 0}, "on_each_pair's_order": {"agree": 3, "disagree": 0}, "mean_difference": -0.0967, "mean_absolute_difference_as_percent_of_the_mean_size": 6.4, "mean_absolute_difference_in_changes_between_members_as_percent_of_their_mean_size": 7.3}, "LAK against r²SCAN": {"on_each_member's_sign": {"agree": 3, "disagree": 0}, "on_each_pair's_order": {"agree": 3, "disagree": 0}, "mean_difference": -0.19, "mean_absolute_difference_as_percent_of_the_mean_size": 3.5, "mean_absolute_difference_in_changes_between_members_as_percent_of_their_mean_size": 3.3}, "HSE06 against r²SCAN": {"on_each_member's_sign": {"agree": 3, "disagree": 0}, "on_each_pair's_order": {"agree": 3, "disagree": 0}, "mean_difference": -1.34, "mean_absolute_difference_as_percent_of_the_mean_size": 22.9, "mean_absolute_difference_in_changes_between_members_as_percent_of_their_mean_size": 18.0}, "r²SCAN with spin–orbit coupling against r²SCAN": {"on_each_member's_sign": {"agree": 3, "disagree": 0}, "on_each_pair's_order": {"agree": 3, "disagree": 0}, "mean_difference": 0.09, "mean_absolute_difference_as_percent_of_the_mean_size": 32.3, "mean_absolute_difference_in_changes_between_members_as_percent_of_their_mean_size": 36.4}}}, {"quantity": "the mean weak-field Hall coefficient at 295 K, for equal relaxation times, in 1e-10 m³/C", "methods_and_checks": ["Plane-wave PAW DFT, on perfect crystals at zero pressure, some of which may really be disordered, or stable only at another pressure or temperature. The main method is r²SCAN. Every method takes the main one's 0 K lattice. The transport is semiclassical, and the scattering isn't calculated: all states are assumed to have equal times. The mean is a third of the Hall tensor's trace, and is negative for electrons. Our Hall coefficients missed their lab check, which was fixed beforehand for equal paths. In 15 nonmagnetic compounds at room temperature, two of them silicides and none an aluminide, the main method's differed from the measured ones by a median 59%, with one sign wrong, and 5 of 14 elements' signs were wrong too. For equal times the compounds' differed by 57%, with no sign wrong. With the phonons' own scattering they differed by 39%, with no sign wrong, in the 14 that gave a value. Most of the measurements are of films or were read off figures, and three doubtful ones were left out. Other studies of three of our worst misses, which we looked for only afterwards, differ from those used by up to tenfold and lie nearer to ours, so these figures may overstate our errors up to twofold."], "members": [{"member": "HfOsSi (P-62m)", "note": "In HSE06 the program warned of a possible lower state, with a gap or unpaired spins, though true metals can get that warning too. None was searched for. For a field along at least one axis, the Hall coefficient's sign depends on the scattering. In r²SCAN its ρλ differs 4.9-fold between directions, so a polycrystal's Hall coefficient can lie far from this mean.", "r²SCAN": -4.42, "PBEsol": -4.39, "LAK": -4.64, "HSE06": -5.95, "r²SCAN with spin–orbit coupling": -5.2}, {"member": "HfOsP (P-62m)", "note": "In HSE06 the program warned of a possible lower state, with a gap or unpaired spins, though true metals can get that warning too. None was searched for. For a field along at least one axis, the Hall coefficient's sign depends on the scattering. In r²SCAN its ρλ differs 3.8-fold between directions, so a polycrystal's Hall coefficient can lie far from this mean.", "r²SCAN": 4.76, "PBEsol": 4.69, "LAK": 4.8, "HSE06": 5.59, "r²SCAN with spin–orbit coupling": 3.93}, {"member": "HfOsGe (P-62m)", "note": "In HSE06 the program warned of a possible lower state, with a gap or unpaired spins, though true metals can get that warning too. None was searched for. For a field along at least one axis, the Hall coefficient's sign depends on the scattering. In r²SCAN its ρλ differs 5.3-fold between directions, so a polycrystal's Hall coefficient can lie far from this mean.", "r²SCAN": -5.63, "PBEsol": -6.09, "LAK": -5.99, "HSE06": -7.38, "r²SCAN with spin–orbit coupling": -6.25}], "agreement": {"margin": 0.05, "all methods": {"on_each_member's_sign": {"agree": 3, "disagree": 0}, "on_each_pair's_order": {"agree": 3, "disagree": 0}}, "PBEsol against r²SCAN": {"on_each_member's_sign": {"agree": 3, "disagree": 0}, "on_each_pair's_order": {"agree": 3, "disagree": 0}, "mean_difference": -0.167, "mean_absolute_difference_as_percent_of_the_mean_size": 3.8, "mean_absolute_difference_in_changes_between_members_as_percent_of_their_mean_size": 4.7}, "LAK against r²SCAN": {"on_each_member's_sign": {"agree": 3, "disagree": 0}, "on_each_pair's_order": {"agree": 3, "disagree": 0}, "mean_difference": -0.18, "mean_absolute_difference_as_percent_of_the_mean_size": 4.2, "mean_absolute_difference_in_changes_between_members_as_percent_of_their_mean_size": 3.8}, "HSE06 against r²SCAN": {"on_each_member's_sign": {"agree": 3, "disagree": 0}, "on_each_pair's_order": {"agree": 3, "disagree": 0}, "mean_difference": -0.817, "mean_absolute_difference_as_percent_of_the_mean_size": 27.8, "mean_absolute_difference_in_changes_between_members_as_percent_of_their_mean_size": 24.8}, "r²SCAN with spin–orbit coupling against r²SCAN": {"on_each_member's_sign": {"agree": 3, "disagree": 0}, "on_each_pair's_order": {"agree": 3, "disagree": 0}, "mean_difference": -0.743, "mean_absolute_difference_as_percent_of_the_mean_size": 15.1, "mean_absolute_difference_in_changes_between_members_as_percent_of_their_mean_size": 2.0}}}, {"quantity": "the transverse magnetoresistance at 295 K, in 10 T and for a path of 10 nm, in %", "methods_and_checks": ["Plane-wave PAW DFT, on perfect crystals at zero pressure, some of which may really be disordered, or stable only at another pressure or temperature. The main method is r²SCAN. Every method takes the main one's 0 K lattice. The transport is semiclassical, and the scattering isn't calculated: all states are assumed to have equal paths. It's a mean over three axes at right angles, and has no lab check."], "members": [{"member": "HfOsSi (P-62m)", "note": "In HSE06 the program warned of a possible lower state, with a gap or unpaired spins, though true metals can get that warning too. None was searched for.", "r²SCAN": 1.6, "PBEsol": 1.7, "LAK": 1.5, "HSE06": 1.3, "r²SCAN with spin–orbit coupling": 2.1}, {"member": "HfOsP (P-62m)", "note": "In HSE06 the program warned of a possible lower state, with a gap or unpaired spins, though true metals can get that warning too. None was searched for.", "r²SCAN": 2.6, "PBEsol": 2.5, "LAK": 2.6, "HSE06": 2.4, "r²SCAN with spin–orbit coupling": 2.2}, {"member": "HfOsGe (P-62m)", "note": "In HSE06 the program warned of a possible lower state, with a gap or unpaired spins, though true metals can get that warning too. None was searched for.", "r²SCAN": 1.2, "PBEsol": 1.2, "LAK": 1.2, "HSE06": 1.1, "r²SCAN with spin–orbit coupling": 1.9}], "agreement": {"margin": 0.01, "all methods": {"on_each_member's_sign": {"agree": 3, "disagree": 0}, "on_each_pair's_order": {"agree": 3, "disagree": 0}}, "PBEsol against r²SCAN": {"on_each_member's_sign": {"agree": 3, "disagree": 0}, "on_each_pair's_order": {"agree": 3, "disagree": 0}, "mean_difference": 0.0, "mean_absolute_difference_as_percent_of_the_mean_size": 3.7, "mean_absolute_difference_in_changes_between_members_as_percent_of_their_mean_size": 14.3}, "LAK against r²SCAN": {"on_each_member's_sign": {"agree": 3, "disagree": 0}, "on_each_pair's_order": {"agree": 3, "disagree": 0}, "mean_difference": -0.0333, "mean_absolute_difference_as_percent_of_the_mean_size": 1.9, "mean_absolute_difference_in_changes_between_members_as_percent_of_their_mean_size": 7.1}, "HSE06 against r²SCAN": {"on_each_member's_sign": {"agree": 3, "disagree": 0}, "on_each_pair's_order": {"agree": 3, "disagree": 0}, "mean_difference": -0.2, "mean_absolute_difference_as_percent_of_the_mean_size": 11.1, "mean_absolute_difference_in_changes_between_members_as_percent_of_their_mean_size": 14.3}, "r²SCAN with spin–orbit coupling against r²SCAN": {"on_each_member's_sign": {"agree": 3, "disagree": 0}, "on_each_pair's_order": {"agree": 3, "disagree": 0}, "mean_difference": 0.267, "mean_absolute_difference_as_percent_of_the_mean_size": 29.6, "mean_absolute_difference_in_changes_between_members_as_percent_of_their_mean_size": 78.6}}}]}